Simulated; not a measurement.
{"formula": "UCo4B", "space_group": "P6/mmm", "property": "electric field gradients and quadrupole couplings", "method": {"name": "r²SCAN", "program": "dft", "known_error": "In our tests on 74 crystals, none a known magnet or with a U, 83 quadrupole couplings lay typically 10% from the measured ones, but small ones can be far off, and in four salts with nearly degenerate d orbitals Fe's Mössbauer splittings were mostly 1.6 to 3 times too large."}, "notes": ["The gradients are for atoms at rest. Vzz is the tensor's principal value of largest size. A coupling is the size of eQVzz/h, for the isotope's tabulated quadrupole moment Q (Stone, IAEA, INDC(NDS)-0833, 2021). A site's number counts its element's sites in the structure's order.", "Spin–orbit coupling is left out, which can move the gradients at and beside U. In our tests it moved some heavy elements' by next to nothing, and Bi's in Bi₂Se₃ by over half.", "The gradients are those of the magnetic state, whose order, uneven filling of the orbitals or slight distortion can give a site a gradient or an asymmetry that the structure's symmetry forbids. Where it makes a site's atoms differ, the largest is given. An NQR line leaves out the hyperfine field of that order, which would split it.", "The remaining notes are on the crystal's structure and ground state.", "r²SCAN puts the magnetic metals Cr, Fe and Co too low in energy beside many of their compounds, so one that has been made can seem unstable, most of all where that element is among its competing phases.", "A partly filled 5f shell has several states in r²SCAN, and a calculation can end in one that is up to 0.1 eV per atom above the lowest, with another gap and another ranking of the magnetic orders. In our tests, r²SCAN's volumes for metals with moments on uranium ran from 4% too small to 7% too large.", "DFT can miss strong correlation in the 5f bands of uranium, so the real states at the Fermi level may be quite different.", "r²SCAN can give a metal moments that are too large, or that the real one lacks, and can choose the wrong order."], "caution": "Some of these results are doubtful; see the notes after them.", "structure": {"cell": {"a": 4.927, "c": 6.821}, "sites": [["U", "1a", 0, 0, 0], ["U", "1b", 0, 0, 0.5], ["Co", "2c", "1/3", "2/3", 0], ["Co", "6i", 0.5, 0, 0.2904], ["B", "2d", "1/3", "2/3", 0.5]], "relaxed_in": "r²SCAN", "starting_structure": "a calculated one from the Materials Project"}, "values": {"sites": {"U1": {"Vzz_1e21_V_per_m2": null}, "U2": {"Vzz_1e21_V_per_m2": null}, "Co1": {"Vzz_1e21_V_per_m2": -1.97, "asymmetry": 0.0, "isotope": "59Co", "quadrupole_coupling_size_MHz": 20.0, "highest_NQR_line_MHz": 4.29}, "Co2": {"Vzz_1e21_V_per_m2": -3.82, "asymmetry": 0.07, "isotope": "59Co", "quadrupole_coupling_size_MHz": 38.8, "highest_NQR_line_MHz": 8.31}, "B": {"Vzz_1e21_V_per_m2": -0.48, "asymmetry": 0.0, "Vzz_axis": "along c", "isotope": "11B", "quadrupole_coupling_size_MHz": 0.473, "highest_NQR_line_MHz": 0.237}}}, "ground_state": {"method": "r²SCAN", "program": "dft", "energy_above_hull_meV_per_atom": 12, "magnetic_order": "ferrimagnetic"}, "notes_on_the_results": {"notes": ["In 10²¹ V/m², Vzz comes out as +23.6 (asymmetry 0.00) at U1 and +64.4 (asymmetry 0.00) at U2. That isn't given as a value, since the f shell may be partly filled, and this calculation can't be relied on for which of its orbitals are filled.", "By Löwdin's projections, B's p orbital along the axis of Vzz holds 0.99 electrons, and the two across it 0.88 each on average. These counts move charge from anions to cations, so they compare only between sites with like neighbours, and to about 0.03 electron. In our tests an imbalance of under 0.2 electron followed the gradient poorly.", "At Co1 and Co2, a coarser mesh of k-points may change the gradient by up to a quarter, or by 0.04 × 10²¹ V/m² where it is small.", "The remaining notes are on the crystal's structure and ground state.", "The ground state's moments on uranium are the spins alone, without the orbital moments that spin–orbit coupling brings. The real moments on uranium, and their order, may be quite different, and in many such metals they vanish."]}, "run_times": {"this_property": ["r²SCAN single point with electric field gradients, 2 runs (12 atoms, spin-polarised): 40 s (800 k-points) and 55 s (1,690 k-points) on 16 vCPUs (AMD EPYC).", "r²SCAN single point (12 atoms, 800 k-points, spin-polarised): 35 s on 16 vCPUs (AMD EPYC).", "Together these used 35 vCPU-minutes."]}}